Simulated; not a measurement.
{"formula": "KCa12Si4O18(SO4)2F", "space_group": "R-3m", "property": "lattice thermal conductivity", "of": {"temperature_K": 600}, "method": {"name": "the phonons' Boltzmann equation with three-phonon, four-phonon and isotope scattering, and wave-like tunnelling between branches, on forces from r²SCAN", "program": "The DFT code, phono3py 4.13 and FourPhonon 1.3, with our own scripts for the force constants", "known_error": "In our tests near 300 K, some in PBEsol, crystals that were too anharmonic for this method or had imaginary modes came out at 0.3 to 4 times the measured value."}, "notes": ["An element's sites are numbered in the order in which the structure lists them.", "Wavevectors q are in the reciprocal axes of the conventional cell.", "The remaining notes are on the crystal's structure and ground state.", "The gap in r²SCAN is typically 20 to 30% too narrow, by our tests."], "caution": "Some of these results are doubtful; see the notes after them.", "values": {"conductivity_W_per_m_K": null}, "structure": {"cell": {"a": 7.178, "c": 40.998}, "sites": [["K", "3a", 0, 0, 0], ["Ca", "18h", 0.1544, 0.8456, 0.5337], ["Ca", "18h", 0.1575, 0.8425, 0.3982], ["Si", "6c", 0, 0, 0.0828], ["Si", "6c", 0, 0, 0.2041], ["S", "6c", 0, 0, 0.3233], ["O", "6c", 0, 0, 0.1232], ["O", "6c", 0, 0, 0.2446], ["O", "6c", 0, 0, 0.3597], ["O", "6c", 0, 0, 0.4318], ["O", "18h", 0.1119, 0.8881, 0.6891], ["O", "18h", 0.1256, 0.8744, 0.1921], ["O", "18h", 0.1263, 0.8737, 0.0727], ["F", "3b", 0, 0, 0.5]], "relaxed_in": "r²SCAN", "starting_structure": "a measured one from the Crystallography Open Database"}, "ground_state": {"method": "r²SCAN", "program": "dft", "energy_above_hull_meV_per_atom": 0, "magnetic_order": "none"}, "notes_on_the_results": {"notes": ["The conductivity isn't settled, since at 600 K the calculated widths of its phonons are on average 8.7% of their frequencies, and we trust this perturbation theory only up to 8%. Without four-phonon scattering, whose calculated rates are unsure once they are so high, the mean width would be 5.2%. The fitted force constants give no imaginary phonon.", "The solution itself came to 1.24 W/(m K), as a mean over directions. That and the figures below may be far off, and count as no values. In our tests, crystals that were too anharmonic mostly came out at 0.4 to 0.9 times their measured conductivities, but CuI at 4 times. The force constants were fitted to the forces in 32 randomly displaced supercells, with Born charges found by perturbation theory with r²SCAN.", "By direction, the solution came to 1.35 W/(m K) in the plane of a and b, and 1.03 along c.", "The heat capacity is 2.81 MJ/(m³ K). In displacements as large as classical thermal motion's, the cubic forces are 21% of the harmonic ones. The strongest bonds set that figure, which says little of a loosely held atom. Over all the modes, most of which carry little heat, the phonons' widths are on average 8.7% of their frequencies, and would be 5.2% without four-phonon scattering. Four-phonon collisions make 20% of the scattering of those that carry the heat.", "Half of the heat is carried by phonons below 52 cm⁻¹, and nine tenths below 255, in a spectrum that reaches 1170 and whose widest gap runs from 630 to 820. Half is carried by free paths of over 8.5 nm, in modes that hold 0.39% of the heat capacity. Half is carried by phonons that are faster than 3.3 km/s, and half by those that live longer than 2.4 ps. These medians follow whichever modes still carry the heat, so more scattering can raise them.", "By frequency, in steps of 50 cm⁻¹ from zero, the shares of the heat are 26, 49, 9, 4, 2, 3, 1 and 1%, with 5% above 400. By branch, counted from the lowest at each wavevector, the first 6 carry 24, 31, 13, 2, 0 and 2%, and the other 132 together 27%.", "These are the 8 modes with the largest shares of the heat on this mesh of 75 wavevectors, each with its number of equivalent wavevectors, its frequency, speed and lifetime, and their joint share: branch 2 at q = (1/5, 0, 0), ×6, 43 cm⁻¹, 3.8 km/s, 4.0 ps, 10.9%; branch 1 at q = (1/5, 0, 0), ×6, 42 cm⁻¹, 4.0 km/s, 2.9 ps, 8.7%; branch 3 at q = (0, 0, 1), a wave that triples the cell, ×2, 52 cm⁻¹, 6.0 km/s, 4.3 ps, 8.3%; branch 2 at q = (1/5, 0, 1), ×6, 55 cm⁻¹, 3.8 km/s, 3.1 ps, 7.1%; branch 1 at q = (1/5, 0, 1), ×6, 52 cm⁻¹, 3.3 km/s, 3.5 ps, 6.1%; branch 2 at q = (0, 1/5, 1), ×6, 50 cm⁻¹, 3.3 km/s, 3.3 ps, 5.5%; branch 1 at q = (0, 1/5, 1), ×6, 50 cm⁻¹, 3.5 km/s, 1.9 ps, 3.6%; branch 3 at q = (1/5, 0, 0), ×6, 74 cm⁻¹, 4.5 km/s, 0.89 ps, 3.5%. The modes nearest Γ also stand for the longer waves that the mesh misses, so their shares, and those of the lowest frequencies, depend on the mesh. The four-phonon rates are sampled at random, so the lifetime and share of a mode that is scattered mostly that way can be far off.", "It would be 17% higher without four-phonon scattering, the same with one isotope of each element, and the same by relaxation times. Tunnelling between modes gives 56% of it, or 0.69 W/(m K), which is left out of the shares of the heat above. Our own correction for the longest sound waves, which phono3py's mesh samples poorly, gives 10% of the conductivity. In grains of 100 nm, whose walls scatter every phonon, it is 1.19 W/(m K), or 96% as much. That includes 0.69 W/(m K) of tunnelling, which was calculated again with the walls' scattering added to the modes' widths. Of the heat in those grains, tunnelling aside, half is carried below 54 cm⁻¹ and nine tenths below 271, and the lowest three branches carry 65%. With tunnelling, the conductivity within such a grain is 1.30 W/(m K) along a, 1.30 along b and 0.96 along c. Tunnelling isn't calculated again for the mean values without four-phonon scattering and with one isotope of each element, but is held at 0.69 W/(m K).", "By the fitted force constants, the lowest optical mode at Γ is 74 cm⁻¹, moving the atoms mostly perpendicular to c, with 54% of its kinetic energy on Ca (40% on Ca1 and 15% on Ca2) and 46% on O (29% on O6); and the lowest mode of the waves that double the cell, at q = (0, 0, 3/2), is 40 cm⁻¹, moving the atoms mostly perpendicular to c, with 50% of its kinetic energy on Ca (31% on Ca1 and 19% on Ca2), 34% on O (12% on O6) and 13% on Si. A mode can be low because its atoms are heavy, so these shares needn't show which atom is held most loosely.", "At 600 K its phonons are strongly damped. Heat then also shifts their frequencies, which is left out, and can change the value by a third or more.", "A separate calculation of its harmonic spectrum, by frozen waves, found no imaginary mode at its own wavevectors."]}, "run_times": {"this_property": ["Drawing of randomly displaced supercells: 4 s on 4 vCPUs (AMD EPYC).", "r²SCAN single point, 36 runs: from 13 s (138 atoms, 2 k-points) to 58 s (230 atoms, 4 k-points) on 16 vCPUs (AMD EPYC), summing to 15 min.", "r²SCAN DFPT permittivity and Born charges with their ground state (46 atoms, 25 k-points, further k-points of its own for the field's response): 25 s on 16 vCPUs (AMD EPYC).", "phono3py and FourPhonon, phonon Boltzmann transport with three-phonon scattering and randomly sampled four-phonon processes, after a fit of force constants to given forces (46 atoms, 75 three-phonon q-points): 5.1 min on 16 vCPUs (AMD EPYC).", "Together these used 5.5 vCPU-hours."]}}